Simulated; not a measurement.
{"formula": "C6H11Cl13N2Zn6", "space_group": "C2", "property": "refractive index and optical absorption", "method": {"name": "r²SCAN+rVV10 by independent particles, moved to HSE06's gap, without excitons, local fields, phonons or spin–orbit coupling", "program": "dft", "known_error": "In our tests on 54 crystals with direct gaps over 1.2 eV, it missed the refractive index measured below the gap by 3% on average, while Abbe numbers were about a quarter too high, and absorption near the edge was often only half the measured."}, "notes": ["The onsets rest on HSE06's gap, which is too narrow in such halides, and leave out excitons, which lower a real edge and so take back part of that error. In our tests on five, that gap lay from 1.5 eV under the measured edge of absorption to 0.3 above it.", "The remaining notes are on the crystal's structure and ground state.", "The gap in r²SCAN+rVV10 is typically 20 to 30% too narrow, by our tests."], "values": {"refractive_index_at_long_wavelengths": 1.71, "electronic_permittivity": 2.94, "refractive_index_at_589_nm": 1.74, "refractive_index_at_589_nm_by_polarisation": {"nearly perpendicular to the bc plane": 1.71, "at 6° from c": 1.75, "along b": 1.75}, "birefringence_at_long_wavelengths": 0.037, "birefringence_at_589_nm": 0.04, "abbe_number": 41, "onset_of_direct_absorption_at_1_per_μm_eV": 5.6, "onset_above_band_gap_eV": 0.38, "onset_of_direct_absorption_at_10_per_μm_eV": 5.93, "direct_absorption_at_589_nm_per_μm": 0, "efficiency_of_an_ideal_solar_cell_0.5_μm_thick_by_direct_absorption_percent": 0.0}, "structure": {"cell": {"a": 16.569, "b": 9.128, "c": 17.616, "beta": 108.12}, "sites": [["N", "4c", 0.0259, 0.0023, 0.2517], ["N", "4c", 0.0389, 0.209, 0.7528], ["H", "4c", -0.0025, 0.7467, 0.1682], ["H", "4c", 0.0182, 0.0676, 0.6508], ["H", "4c", 0.0564, 0.7384, 0.7597], ["H", "4c", 0.0487, 0.0167, 0.1382], ["H", "4c", 0.0306, 0.3971, 0.683], ["H", "4c", 0.0356, 0.2809, 0.8678], ["H", "4c", 0.036, 0.631, 0.252], ["H", "4c", 0.0713, 0.851, 0.3423], ["H", "4c", 0.1058, 0.4046, 0.7801], ["H", "4c", 0.1251, 0.8559, 0.2703], ["H", "4c", 0.1284, 0.2984, 0.7049], ["Zn", "4c", 0.1112, 0.4706, 0.5314], ["Zn", "4c", 0.115, 0.6504, 0.0399], ["Zn", "4c", 0.2128, 0.3299, 0.1501], ["Zn", "4c", 0.1997, 0.7933, 0.6439], ["Zn", "4c", 0.2236, 0.99, 0.0294], ["Zn", "4c", 0.2232, 0.1298, 0.5266], ["C", "4c", 0.0117, 0.0893, 0.7089], ["C", "4c", 0.0224, 0.0675, 0.1804], ["C", "4c", 0.0061, 0.7365, 0.2319], ["C", "4c", 0.0184, 0.1975, 0.8224], ["C", "4c", 0.0625, 0.858, 0.2784], ["C", "4c", 0.0784, 0.3354, 0.7283], ["Cl", "2a", 0, 0.8042, 0], ["Cl", "2b", 0, 0.3084, 0.5], ["Cl", "4c", 0.0911, 0.4755, 0.1205], ["Cl", "4c", 0.0773, 0.6501, 0.6043], ["Cl", "4c", 0.1319, 0.949, 0.5219], ["Cl", "4c", 0.1371, 0.175, 0.0324], ["Cl", "4c", 0.1347, 0.5463, 0.9303], ["Cl", "4c", 0.1364, 0.5668, 0.4229], ["Cl", "4c", 0.1898, 0.2021, 0.3963], ["Cl", "4c", 0.1829, 0.9202, 0.8991], ["Cl", "4c", 0.2223, 0.7954, 0.1117], ["Cl", "4c", 0.2214, 0.3315, 0.6039], ["Cl", "4c", 0.2483, 0.134, 0.231], ["Cl", "4c", 0.223, 0.99, 0.7242]], "relaxed_in": "r²SCAN+rVV10", "starting_structure": "a measured one from the Crystallography Open Database"}, "ground_state": {"method": "r²SCAN+rVV10", "program": "dft", "energy_above_hull_meV_per_atom": 89, "magnetic_order": "none"}, "notes_on_the_results": {"notes": ["Every transition is moved up by 0.82 eV, which makes the least direct gap 5.22 eV, as in HSE06. That is also its band gap.", "The transition across r²SCAN+rVV10's least direct gap, at Γ, is weak: its Kane energy 2|p|²/m is 0.06 eV, as a mean over polarisations. That is summed over the 2 transitions within about 0.03 eV of the lowest. The first transition at that point whose mean Kane energy is 1 eV or more lies 0.64 eV higher.", "Direct absorption that is under 1 per μm, but can still matter in a thick piece, begins at the least direct gap of 5.22 eV.", "Some polarisation reaches 1 per μm at 5.51 eV, and at 5.88 eV all of them do, a spread of 0.37 eV. The first polarisation lies at 7° from c and the last nearly perpendicular to the bc plane, 89° apart.", "Up to 12 eV, the mean ε₂, smoothed by 0.1 eV, has peaks of 2.2 at 7.2 eV, 2.7 at 8.6 eV and 4.0 at 10.5 eV."]}, "run_times": {"this_property": ["HSE06 single point with band energies (76 atoms, 4 k-points, bands at 3 k-points): 59 s on 32 vCPUs (Intel Xeon).", "r²SCAN+rVV10 single point with independent-particle optics (76 atoms, 15 k-points, 462 bands, k·p interpolation between the k-points): 1.9 min on 16 vCPUs (AMD EPYC).", "r²SCAN+rVV10 single point with independent-particle optics (76 atoms, 15 k-points, 1 k-point for the optics, 140 empty bands): 80 s on 16 vCPUs (AMD EPYC).", "Together these used 84 vCPU-minutes."]}}